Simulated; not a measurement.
{"formula": "Sr3CuSb2O9", "space_group": "C2/m", "property": "refractive index and optical absorption", "method": {"name": "r²SCAN by independent particles, moved to HSE06's gap, without excitons, local fields, phonons or spin–orbit coupling", "program": "dft", "known_error": "We have no test on magnets, and in our tests on 54 other crystals with direct gaps over 1.2 eV, it missed the refractive index measured below the gap by 3% on average."}, "notes": ["The onsets share the error of HSE06's gap. In our tests on nine magnetic oxides of copper, HSE06's gap was always wider than the measured one, by 1.4 eV on average.", "The remaining notes are on the crystal's structure and ground state.", "r²SCAN can choose the wrong magnetic order, or give one to a crystal that really has none."], "caution": "Some of these results are doubtful; see the notes after them.", "structure": {"cell": {"a": 9.704, "b": 5.685, "c": 6.963, "beta": 92.55}, "sites": [["Sr", "2a", 0, 0, 0], ["Sr", "4i", 0.3362, 0, 0.346], ["Cu", "2c", 0, 0, 0.5], ["Sb", "4i", 0.326, 0, 0.8265], ["O", "2b", 0, 0.5, 0], ["O", "4e", 0.25, 0.25, 0], ["O", "4i", 0.1457, 0, 0.694], ["O", "8j", 0.1026, 0.2562, 0.3337]], "relaxed_in": "r²SCAN", "starting_structure": "a calculated one from the Alexandria database"}, "values": {"refractive_index_at_long_wavelengths": 1.99, "electronic_permittivity": 3.94, "refractive_index_at_589_nm": 2.08, "refractive_index_at_589_nm_by_polarisation": {"at 16° from c": 2.06, "along b": 2.08, "at 19° from a": 2.09}, "birefringence_at_long_wavelengths": 0.022, "birefringence_at_589_nm": 0.033, "abbe_number": null, "onset_of_direct_absorption_at_1_per_μm_eV": 2.29, "onset_above_band_gap_eV": 0.19, "onset_of_direct_absorption_at_10_per_μm_eV": 3.48, "direct_absorption_at_589_nm_per_μm": 0, "efficiency_of_an_ideal_solar_cell_0.5_μm_thick_by_direct_absorption_percent": 12.8}, "ground_state": {"method": "r²SCAN", "program": "dft", "energy_above_hull_meV_per_atom": 53, "magnetic_order": "antiferromagnetic"}, "notes_on_the_results": {"notes": ["Every transition is moved up by 1.59 eV, which makes the least direct gap 2.14 eV, as in HSE06. The band gap in HSE06 is 2.11 eV, and without phonons nothing is absorbed between the two.", "The transition across r²SCAN's least direct gap is forbidden or nearly so: its Kane energy 2|p|²/m is under 0.01 eV. The first transition at that point whose mean Kane energy is 1 eV or more lies 2.11 eV higher.", "Some polarisation reaches 1 per μm at 2.22 eV, and at 2.76 eV all of them do, a spread of 0.54 eV. The first polarisation lies along b and the last at 20° from c, 90° apart. In between, the strongest absorption falls back to 1.0 per μm, at 2.41 eV.", "Up to 9 eV, the mean ε₂, smoothed by 0.1 eV, has peaks of 0.41 at 2.9 eV, 1.6 at 3.6 eV and 1.7 at 5.9 eV.", "The mean index rises by 0.0622 from 656 to 486 nm, for an Abbe number of 17.3, which doesn't count, since the crystal absorbs at or near those wavelengths.", "Sunlight (AM1.5G) offers 12.4 mA/cm² above the band gap of 2.11 eV, of which a film 500 nm thick on a mirror, with no reflection at its front, absorbs 7.8. With only the radiative loss of a perfect absorber with that gap, a film's efficiency would be 12.8%. That is as uncertain as the absorption near the edge.", "The shift exceeds the gap that it corrects, so the strength of the absorption near the edge is uncertain. Where that absorption is strong, the index is uncertain too, even at long wavelengths. In a magnet one shift for all transitions is crude, and those within an ion's own shell, which colour many such crystals, are missing. If p, d or f levels of Sb form a band edge, spin–orbit coupling mixes them, which can brighten a weak or forbidden transition, though not one that parity forbids, and can shrink the spread between polarisations.", "The remaining notes are on the crystal's structure and ground state.", "The crystal's relaxation began in space group P-3m1 with 15 atoms in the primitive cell, and didn't keep that symmetry.", "Against the structure on which the magnetic orders were first compared, the lowest one's relaxation strains the crystal by up to 2.5% and shifts atoms by up to 0.26 Å.", "Without a U, the gap in r²SCAN of a compound with moments on an open d shell can be several times too narrow."]}, "run_times": {"this_property": ["HSE06 single point with band energies (30 atoms, 18 k-points, bands at 7 k-points, spin-polarised): 64 s on 16 vCPUs (AMD EPYC).", "r²SCAN single point with independent-particle optics (30 atoms, 400 k-points, 248 bands, k·p interpolation between the k-points, spin-polarised): 5.5 min on 16 vCPUs (AMD EPYC).", "r²SCAN single point with independent-particle optics (30 atoms, 400 k-points, 1 k-point for the optics, 68 empty bands, spin-polarised): 3.9 min on 16 vCPUs (AMD EPYC).", "Together these used 2.8 vCPU-hours."]}}